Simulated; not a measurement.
{"property": "hyperfine couplings of a paramagnetic defect, as ESR and ENDOR would see them", "host": "monoclinic HfO₂", "formula": "HfO2", "defect": "Al on a site of Hf next to a vacancy of O", "symbol": "Al_Hf–v_O", "charge": 2, "spin_S": "1/2", "lies_on": "site 2 of O's 2 kinds (3 Hf at a mean 2.08 Å in the crystal)", "method": "Every coupling is calculated by DFT, and not measured, in the plane-wave PAW program VASP 6.6.1 (a patched build), with the tensors as in Szász, Hornos, Marsman and Gali (Phys. Rev. B 88, 075202). Each is under its method's name: the screened hybrid HSE06; DD-PBE0, an unscreened hybrid with a share of 1/ε∞ = 0.22 of exact exchange (with ε∞ from r²SCAN in our DFT code); the meta-GGA r²SCAN; or the GGA PBEsol. With less exact exchange a trapped carrier tends to spread further. The cell has 144 sites, on r²SCAN's lattice from our DFT code, with the Γ point alone, a cutoff of 400 eV and the PAW files Al_GW, Hf_sv and O. The starting structure and the spin came from an earlier search over sites, shapes and spins, in r²SCAN and HSE06 in our DFT code. HSE06 relaxed it at that spin, aiming at forces under 0.05 eV/Å. Each method was then made self-consistent at that one structure and spin, from HSE06's orbitals. The contact term includes VASP's perturbative term for the core's polarisation at O, which VASP finds with a GGA's potential in every method. It leaves out the frozen core's polarisation at Al and Hf. No quadrupole coupling is given for Hf, as the field gradient there depends too much on the PAW file or on spin–orbit coupling. The calculation is scalar-relativistic, with no spin–orbit coupling, and so has no g shift and no orbital term. It has no vibrations either. Nuclear spins, moments and abundances are from EasySpin's table, after Stone (IAEA INDC(NDS)-0658 and 0650).", "lab_check": "For nuclei other than transition-metal guests' own, the method passed its check against 73 measured couplings of 45 centres: HSE06's median error in a coupling's size was 7%, with 65 within 30%. DD-PBE0's was 7%, r²SCAN's 10% and PBEsol's 19%. HSE06's median error in 16 measured quadrupole couplings' sizes was 8%, and 58 of 71 centres had the point group of their source's model. Signs weren't checked, and many of the measured values were read from abstracts or from others' tables. Another 8 measured centres have no finished calculation.", "known_error": "In tests in HSE06 on a few centres, the largest coupling of the atom with the most spin changed by up to 7% in a cell twice as large (5 centres, in SiC, AlN, Si₃N₄ and HfO₂), by up to 3% with a higher cutoff and finer grids (9 centres), and by under 1% when relaxed further (10). In the first two of those tests, weaker couplings changed by up to 11% and 6%. All of those were at the Γ point. For five more centres in smaller cells of InGaZnO₄, In₂O₃ and ZnO, three of them at a mean-value point, the higher cutoff and finer grids changed none by over 4%. In narrower gaps the spin reaches further, and the errors are larger: for Se⁺ in Si, in PBEsol, 512 sites on a mesh changed the nearest Si's coupling by about 20%, and a weaker one by over a factor of two. Each PAW file was tested on a few small radicals or free ions, against all-electron X2C in PySCF in the same functional, with the coupling's operator by our own code. Each isotope below has VASP's error in a for the worst test with s-like spin, and for the worst with pure p or d spin, whose a comes from polarisation alone, where there was such a test. Those errors are percentages of the all-electron HSE06 value, and a positive one lies on the side away from zero. With p or d spin, much of r²SCAN's and PBEsol's difference from HSE06 in a is this error in the core's treatment, so b and the atoms' spins compare the functionals more fairly. The field gradients weren't tested in that way. Quadrupole couplings of B, Zn, Ga, Ge and In may be somewhat off. Searching 61 defects again, with three times the random moves, found a lower state at 7 of their 183 stable charges (4%).", "definitions": "Couplings are for H = S·A·I, with the state's whole spin S, and include the sign of the isotope's magnetic moment. The isotropic part a is the contact term. The axial part b is half of the dipolar principal value of largest size, so an axial tensor has a + 2b along its axis and a − b across it. At g = 2, 28.0 MHz splits a line by 1 mT. Vzz is the electric field gradient's principal value of largest size, and η is |Vxx − Vyy|/|Vzz|. In the methods other than HSE06, b and Vzz are from the principal values whose axes lie nearest to HSE06's. An atom's spin is the net spin, in electrons, of all the space that is nearer to it than to any other atom, so a vacancy's is shared among its neighbours. The parts by angular momentum are those within its PAW sphere, which misses much of a diffuse orbital and can take in some of a neighbour's. Places are in Å from the defect's middle. They and the axes are in the Cartesian frame of the primitive cell below. A small v is a vacancy.", "notes": ["The quadrupole coupling of Al may be somewhat too small, through its PAW file."], "structure_in_HSE06": {"in_words": "One Al lies 0.37 Å from a 7-fold site of Hf, with 5 O at 1.85 to 1.91 Å. A 3-fold site of O is empty, 2.43 Å from the Al. Of the host's other atoms, these have drawn apart: Hf–O from 2.04 to 2.97 Å.", "atoms_as_element_x_y_z_spin": ["Al -0.45 -0.24 -1.10 -0.01", "O 0.98 -0.98 -0.18 0.81", "O 0.85 1.01 -1.50 0.11", "O -1.47 0.65 0.20 0.00", "O -0.94 -1.74 -2.14 0.00", "O -1.45 0.68 -2.44 0.00", "Hf 2.33 -0.86 1.46 -0.01", "Hf -0.83 1.89 1.85 0.00", "O 0.13 0.90 3.44 0.00", "O -1.45 -2.05 0.45 0.02", "O 0.97 -2.22 2.06 0.05", "O 1.01 2.73 1.99 0.00", "O 3.20 0.68 0.18 0.01", "O 2.86 0.62 2.78 0.00"]}, "spin_on_all_atoms_by_element": {"HSE06": {"Al": -0.01, "Hf": -0.01, "O": 1.02}, "DD-PBE0": {"Al": -0.01, "Hf": -0.01, "O": 1.02}, "r²SCAN": {"Al": -0.01, "Hf": -0.01, "O": 1.02}, "PBEsol": {"Al": -0.01, "Hf": -0.01, "O": 1.02}}, "isotopes": {"²⁷Al": {"I": "5/2", "γ/2π_MHz/T": 11.103, "Q_barn": 0.1466, "natural_abundance_percent": 100.0, "tests_on_radicals": {"with s-like spin": {"all_electron_a_in_HSE06_MHz": 640, "VASP's_error_percent": {"HSE06": -1, "r²SCAN": -5, "PBEsol": 0}}, "with pure p spin": {"all_electron_a_in_HSE06_MHz": -118, "VASP's_error_percent": {"HSE06": 4, "r²SCAN": 11, "PBEsol": -4}}, "VASP's_error_in_b_in_HSE06_percent": 0}}, "¹⁷O": {"I": "5/2", "γ/2π_MHz/T": -5.774, "Q_barn": -0.0256, "natural_abundance_percent": 0.038, "tests_on_radicals": {"with s-like spin": {"all_electron_a_in_HSE06_MHz": -275, "VASP's_error_percent": {"HSE06": 3, "r²SCAN": 15, "PBEsol": 6}}, "with pure p spin": {"all_electron_a_in_HSE06_MHz": -58.8, "VASP's_error_percent": {"HSE06": 5, "r²SCAN": 69, "PBEsol": 19}}, "VASP's_error_in_b_in_HSE06_percent": 2}}, "¹⁷⁷Hf": {"I": "7/2", "γ/2π_MHz/T": 1.728, "Q_barn": 3.37, "natural_abundance_percent": 18.6, "tests_on_radicals": {"with pure d spin": "none", "with s-like spin": {"all_electron_a_in_HSE06_MHz": 511, "VASP's_error_percent": {"HSE06": 10, "r²SCAN": 10, "PBEsol": 12}}, "VASP's_error_in_b_in_HSE06_percent": -7}}}, "about_the_shells": "No symmetry was imposed on the runs. The approximate point group has those of the crystal's operations that keep the nearby atoms within 0.07 Å (0.2 Å in a flexible network, if its bonds match), and the main spins and their couplings within 15%, in HSE06 or on a mesh if one was run. Spins and tensors are averaged over it, since the supercell and its k-point often have less symmetry than the defect. Where they split like nuclei by more than that, the group found is too low. A shell is the nuclei of one element that lie about as far from the defect's middle and whose principal values match within about 5% of the largest, by symmetry or by chance. Its values are their mean, and its place, neighbours and axis are those of one of them. Only the defect's own atoms, those with the most spin and the most strongly coupled are given, and none that lies nearly as close to the defect's image in the next cell. The values are for one frozen structure, whose spin can be gathered on fewer atoms than ESR finds. A real centre that hops or tunnels between like distortions shows their average, and one on another of the host's sites may differ.", "approximate_point_group": "C1", "shells": [{"nucleus": "²⁷Al", "count": 1, "role": "the defect's own", "place_Å": "-0.45 -0.24 -1.10", "from_the_nearest_atom_with_the_most_spin_Å": 1.86, "neighbours": "5 O at 1.85 to 1.91 Å", "spin_on_each_atom": {"HSE06": -0.01, "DD-PBE0": -0.009, "r²SCAN": -0.01, "PBEsol": -0.007}, "spin_in_its_sphere_in_HSE06": {"s": -0.003, "p": -0.006, "d": -0.001}, "isotropic_a_MHz": {"HSE06": -28.7, "DD-PBE0": -28.2, "r²SCAN": -27.1, "PBEsol": -23.6}, "axial_b_MHz": {"HSE06": 1.24, "DD-PBE0": 1.23, "r²SCAN": 1.01, "PBEsol": 0.96}, "principal_values_in_HSE06_MHz": [-30.3, -29.6, -26.2], "axis_of_b_in_HSE06": "0.77 -0.40 0.50", "quadrupole_coupling_eQVzz/h_MHz": {"HSE06": 5.6, "DD-PBE0": 5.63, "r²SCAN": 5.56, "PBEsol": 6.01}, "η_in_HSE06": 0.29}, {"nucleus": "¹⁷O", "count": 1, "role": "the one with the most spin in HSE06", "place_Å": "0.98 -0.98 -0.18", "neighbours": "1 Al at 1.86 Å and 1 Hf at 2.13 Å", "spin_on_each_atom": {"HSE06": 0.81, "DD-PBE0": 0.796, "r²SCAN": 0.744, "PBEsol": 0.626}, "spin_in_its_sphere_in_HSE06": {"s": 0.013, "p": 0.667}, "isotropic_a_MHz": {"HSE06": -53.3, "DD-PBE0": -50.1, "r²SCAN": -96.3, "PBEsol": -28.1}, "core's_part_of_a_in_HSE06_MHz": 107, "axial_b_MHz": {"HSE06": -124, "DD-PBE0": -122, "r²SCAN": -115, "PBEsol": -95.0}, "principal_values_in_HSE06_MHz": [-302, 72.6, 69.3], "axis_of_b_in_HSE06": "0.46 0.73 -0.51", "quadrupole_coupling_eQVzz/h_MHz": {"HSE06": -12.5, "DD-PBE0": -12.3, "r²SCAN": -11.1, "PBEsol": -8.43}, "η_in_HSE06": 0.21}, {"nucleus": "¹⁷O", "count": 1, "place_Å": "0.85 1.01 -1.50", "from_the_nearest_atom_with_the_most_spin_Å": 2.39, "neighbours": "1 Al at 1.85 Å and 2 Hf at 2.08 to 2.18 Å", "spin_on_each_atom": {"HSE06": 0.113, "DD-PBE0": 0.12, "r²SCAN": 0.139, "PBEsol": 0.168}, "spin_in_its_sphere_in_HSE06": {"s": 0.005, "p": 0.1}, "isotropic_a_MHz": {"HSE06": -32.5, "DD-PBE0": -31.6, "r²SCAN": -38.1, "PBEsol": -25.1}, "core's_part_of_a_in_HSE06_MHz": 16.0, "axial_b_MHz": {"HSE06": -19.4, "DD-PBE0": -20.3, "r²SCAN": -23.1, "PBEsol": -26.2}, "principal_values_in_HSE06_MHz": [-71.2, -13.3, -12.9], "axis_of_b_in_HSE06": "-0.27 0.85 -0.45", "quadrupole_coupling_eQVzz/h_MHz": {"HSE06": -2.49, "DD-PBE0": -2.55, "r²SCAN": -2.64, "PBEsol": -3.0}, "η_in_HSE06": 0.89}, {"nucleus": "¹⁷O", "count": 1, "place_Å": "0.97 -2.22 2.06", "from_the_nearest_atom_with_the_most_spin_Å": 2.56, "neighbours": "3 Hf at 2.02 to 2.21 Å", "spin_on_each_atom": {"HSE06": 0.052, "DD-PBE0": 0.054, "r²SCAN": 0.064, "PBEsol": 0.079}, "spin_in_its_sphere_in_HSE06": {"s": 0.002, "p": 0.048}, "isotropic_a_MHz": {"HSE06": -15.3, "DD-PBE0": -14.9, "r²SCAN": -17.8, "PBEsol": -11.8}, "core's_part_of_a_in_HSE06_MHz": 7.7, "axial_b_MHz": {"HSE06": -9.41, "DD-PBE0": -9.75, "r²SCAN": -11.2, "PBEsol": -12.8}, "principal_values_in_HSE06_MHz": [-34.1, -6.09, -5.72], "axis_of_b_in_HSE06": "0.05 -0.31 0.95", "quadrupole_coupling_eQVzz/h_MHz": {"HSE06": -1.21, "DD-PBE0": -1.21, "r²SCAN": -1.22, "PBEsol": -1.43}, "η_in_HSE06": 0.89}, {"nucleus": "¹⁷⁷Hf", "count": 1, "place_Å": "2.33 -0.86 1.46", "from_the_nearest_atom_with_the_most_spin_Å": 2.13, "neighbours": "6 O at 2.02 to 2.18 Å", "spin_on_each_atom": {"HSE06": -0.014, "DD-PBE0": -0.014, "r²SCAN": -0.015, "PBEsol": -0.012}, "spin_in_its_sphere_in_HSE06": {"s": -0.001, "p": -0.001, "d": -0.014}, "isotropic_a_MHz": {"HSE06": -22.6, "DD-PBE0": -22.1, "r²SCAN": -23.1, "PBEsol": -18.4}, "axial_b_MHz": {"HSE06": -0.8, "DD-PBE0": -0.77, "r²SCAN": -0.78, "PBEsol": -0.55}, "principal_values_in_HSE06_MHz": [-24.2, -22.3, -21.4], "axis_of_b_in_HSE06": "0.59 -0.10 0.80"}, {"nucleus": "¹⁷O", "count": 1, "place_Å": "-1.45 -2.05 0.45", "from_the_nearest_atom_with_the_most_spin_Å": 2.73, "neighbours": "3 Hf at 2.06 to 2.15 Å", "spin_on_each_atom": {"HSE06": 0.021, "DD-PBE0": 0.022, "r²SCAN": 0.028, "PBEsol": 0.037}, "spin_in_its_sphere_in_HSE06": {"s": 0.001, "p": 0.019}, "isotropic_a_MHz": {"HSE06": -6.69, "DD-PBE0": -6.52, "r²SCAN": -8.06, "PBEsol": -5.48}, "core's_part_of_a_in_HSE06_MHz": 3.07, "axial_b_MHz": {"HSE06": -4.04, "DD-PBE0": -4.17, "r²SCAN": -5.05, "PBEsol": -6.05}, "principal_values_in_HSE06_MHz": [-14.8, -2.69, -2.62], "axis_of_b_in_HSE06": "0.87 0.41 -0.27", "quadrupole_coupling_eQVzz/h_MHz": {"HSE06": -0.82, "DD-PBE0": -0.85, "r²SCAN": -0.99, "PBEsol": -1.07}, "η_in_HSE06": 0.43}, {"nucleus": "¹⁷⁷Hf", "count": 1, "place_Å": "0.15 1.75 -3.42", "from_the_nearest_atom_with_the_most_spin_Å": 4.32, "neighbours": "7 O at 2.03 to 2.26 Å", "spin_on_each_atom": {"HSE06": 0.003, "DD-PBE0": 0.003, "r²SCAN": 0.004, "PBEsol": 0.004}, "spin_in_its_sphere_in_HSE06": {"p": 0.001, "d": 0.002}, "isotropic_a_MHz": {"HSE06": 5.33, "DD-PBE0": 5.66, "r²SCAN": 6.34, "PBEsol": 5.57}, "axial_b_MHz": {"HSE06": 1.36, "DD-PBE0": 1.45, "r²SCAN": 1.69, "PBEsol": 2.23}, "principal_values_in_HSE06_MHz": [8.05, 4.02, 3.93], "axis_of_b_in_HSE06": "0.33 -0.28 0.90"}, {"nucleus": "¹⁷⁷Hf", "count": 1, "place_Å": "1.74 -2.99 3.99", "from_the_nearest_atom_with_the_most_spin_Å": 4.69, "neighbours": "7 O at 2.03 to 2.25 Å", "spin_on_each_atom": {"HSE06": 0.002, "DD-PBE0": 0.002, "r²SCAN": 0.002, "PBEsol": 0.003}, "spin_in_its_sphere_in_HSE06": {"d": 0.001}, "isotropic_a_MHz": {"HSE06": 3.28, "DD-PBE0": 3.43, "r²SCAN": 3.9, "PBEsol": 3.15}, "axial_b_MHz": {"HSE06": 0.99, "DD-PBE0": 1.04, "r²SCAN": 1.21, "PBEsol": 1.54}, "principal_values_in_HSE06_MHz": [5.27, 2.3, 2.28], "axis_of_b_in_HSE06": "0.39 -0.41 0.83"}], "agreement_between_methods": {"about": "Each is against HSE06. The overlap is 1 − Σ|s − s′|/Σ(|s| + |s′|) over all atoms, and is 1 where their spins are the same. The counts and the mean are over the shells above that have a principal value of 5 MHz or more in HSE06, and the mean is of the changes' sizes, in the principal value whose axis lies nearest to that of HSE06's largest. DD-PBE0 has nearly HSE06's share of exact exchange in this host, so their agreement is little test.", "DD-PBE0": {"overlap_of_the_atoms'_spins": 0.99, "shells_with_the_same_sign_of_a": "8 of 8", "same_strongest_shell": true, "mean_change_in_the_largest_principal_value_percent": 3}, "r²SCAN": {"overlap_of_the_atoms'_spins": 0.94, "shells_with_the_same_sign_of_a": "8 of 8", "same_strongest_shell": true, "mean_change_in_the_largest_principal_value_percent": 15}, "PBEsol": {"overlap_of_the_atoms'_spins": 0.83, "shells_with_the_same_sign_of_a": "8 of 8", "same_strongest_shell": true, "mean_change_in_the_largest_principal_value_percent": 18}}, "host_crystal": {"space_group": "P2_1/c", "primitive_cell_Å": ["5.1136 0.0000 -0.0068", "0.0000 5.1816 0.0000", "-0.8647 0.0000 5.2237"], "supercell_matrix": [[-1, 2, -1], [1, 2, 1], [2, -1, -1]], "nearest_image_Å": 12.4}, "run_times": ["a rough start in PBEsol or PBEsol+U, an HSE06 relaxation, and the couplings in HSE06 and then in the three other methods, in VASP (143 atoms): 5,539 s on 16 vCPUs (AMD EPYC)."]}